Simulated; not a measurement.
{"formula": "CeMoO4Cl", "space_group": "Pc", "property": "relaxed structure and ground state", "method": {"name": "rev-vdW-DF2", "program": "VASP 6.6.1", "in_general": "The crystal is relaxed with density functional theory in VASP, a plane-wave PAW code, using rev-vdW-DF2, a nonlocal van der Waals functional, with spin. DFT starts from a learned potential's guess (PET-MAD or PET-OMat) where that lies near the starting structure, and from the starting structure too where the guess goes far. A few collinear magnetic orders are tried wherever a moment survives, and the relaxation keeps the starting symmetry unless such an order lowers it. All this is at 0 K, for perfectly ordered crystals, without zero-point energy, spin–orbit coupling or a Hubbard U. VASP gives the energies, forces and stresses, and our own optimiser moves the atoms and the cell, with the stress corrected for the finite cutoff.", "caveats": ["A partly filled f shell can have several states, which VASP didn't search, so this one may not be the lowest. We haven't tested this functional against measurements on such crystals.", "The ground state's runs didn't search the filling of the open d or f shell, so a state of lower energy, perhaps with a gap, may have been missed."]}, "notes": ["Ce's 4f electrons are in the valence. Functionals often place such levels poorly, and we haven't tested rev-vdW-DF2 on them.", "A partly filled f shell can have several states, which VASP didn't search, so this one may not be the lowest. We haven't tested this functional against measurements on such crystals."], "caution": "Some of these results are doubtful; see the notes after them.", "structure": {"cell": {"a": 9.635, "b": 5.866, "c": 7.583, "beta": 90.13}, "sites": [["Ce", "2a", 0, 0.0627, 0], ["Ce", "2a", 0.4215, 0.437, 0.2481], ["Mo", "2a", 0.5648, 0, 0.0078], ["Mo", "2a", 0.8571, 0.4985, 0.7529], ["O", "2a", 0.4717, 0.2742, 0.536], ["O", "2a", 0.4763, 0.2724, 0.9607], ["O", "2a", 0.5473, 0.0713, 0.2512], ["O", "2a", 0.676, 0.5051, 0.2485], ["O", "2a", 0.7459, 0.0067, 0.5009], ["O", "2a", 0.8745, 0.4294, 0.0004], ["O", "2a", 0.9464, 0.2258, 0.2872], ["O", "2a", 0.95, 0.227, 0.7122], ["Cl", "2a", 0.1906, 0.4849, 0.9977], ["Cl", "2a", 0.2316, 0.0131, 0.2504]], "relaxed_in": "rev-vdW-DF2", "starting_structure": "a measured one from the Crystallography Open Database", "before_relaxation": {"space_group": "Pc", "cell": {"a": 9.551, "b": 5.793, "c": 7.95, "beta": 90.01}, "sites": [["Ce", "2a", 0, 0.0497, 0], ["Ce", "2a", 0.414, 0.4504, 0.2494], ["Mo", "2a", 0.5642, 0.002, 0.0349], ["Mo", "2a", 0.8492, 0.4941, 0.7833], ["O", "2a", 0.4694, 0.2714, 0.5238], ["O", "2a", 0.4751, 0.2634, 0.9682], ["O", "2a", 0.5465, 0.0702, 0.2514], ["O", "2a", 0.6711, 0.4984, 0.2404], ["O", "2a", 0.7446, 0.0269, 0.5009], ["O", "2a", 0.8568, 0.4391, 0.0015], ["O", "2a", 0.9351, 0.2304, 0.2746], ["O", "2a", 0.9403, 0.239, 0.7199], ["Cl", "2a", 0.1822, 0.4896, 0.9986], ["Cl", "2a", 0.2301, 0.0092, 0.2474]]}}, "values": {"volume_Å3_per_atom": 15.31, "density_g_per_cm3": 5.2, "formation_energy_eV_per_atom": -2.615, "band_gap_eV": 0.0, "magnetic_order": "ferrimagnetic", "net_spin_moment_μB_per_formula_unit": 0.01, "largest_atomic_spin_moment_μB": 0.66}, "measured": ["Measured at 297 K: a = 9.551 Å, b = 5.793 Å, c = 7.950 Å and β = 90.01° (Jiao et al., Dalton Transactions, 2023; COD 7714750). The relaxed volume is 2.6% smaller. In the measured cell, the relaxed fractional coordinates put every atom within 0.23 Å of its measured place. One Mo atom's 4 nearest O in the measured crystal lie at a mean of 1.77 Å, and in the relaxed one the same atoms lie at a mean of 1.84 Å. Either the calculation or the measurement may be at fault, since published coordinates are often much less sure than the cell."], "notes_on_the_results": {"notes": ["Relaxed CeMoO₄Cl: space group Pc, which is within 0.1 Å of space group P2_1/c, 28 atoms in the primitive cell, 15.31 Å³ per atom, 5.20 g/cm³", "Neighbours: Ce1 and Ce2 have 6 O at 2.39 to 2.48 Å and 3 Cl at 2.93 to 3.09 Å [1 more Cl at 3.84 to 3.86 Å]. Mo1 and Mo2 have 5 O at 1.75 to 2.00 Å [MoO₅ trigonal bipyramid]. O1, O2, O7 and O8 have 1 Mo at 1.85 Å and 2 Ce at 2.39 to 2.44 Å. O3 and O6 have 2 Mo at 1.90 to 2.00 Å (153° apart) and 1 Ce at 2.46 to 2.47 Å. O4 and O5 have 1 Mo at 1.75 Å and 1 Ce at 2.48 Å. Cl1 and Cl2 have 3 Ce at 2.93 to 3.09 Å. The shortest Ce–Mo distance is 3.44 Å, Mo–Mo 3.79 Å and Ce–Ce 3.86 Å.", "DFT ends in this structure from a learned potential's guess. From the starting structure it ends in a similar one, which isn't clearly lower.", "Formation energy: −2.615 eV per atom, from fcc Ce (space group Fm-3m), bcc Mo (space group Im-3m), O₂ molecules and Cl₂ molecules.", "Magnetism: ferrimagnetic, with a net moment of 0.01 μB per formula unit (μ₀M = 0.001 T). Its opposed Ce moments are equal, as in an antiferromagnet, and it counts as ferrimagnetic only because no symmetry relates their sites. Spins are parallel out to 3.86 Å, and opposed in all of the Ce1–Ce2 pairs at 4.98 Å and in all at 5.36 Å. The moments within atomic spheres, whose radii are about 0.4 of each atom's shortest bond and so grow with it, are Ce1 −0.65, Ce2 0.66, Mo1 0.04, Mo2 −0.04 μB.", "This is the lowest state found from eight collinear starts. On the structure relaxed from parallel spins, rougher runs with fewer k-points give the states these energies in meV per Ce, by the share of pairs that are opposed: parallel, −2.0; this order (none of Ce1–Ce1 at 3.86 Å and all of Ce1–Ce2 at 4.98 Å), 0; all of Ce1–Ce1 at 3.86 Å and all of Ce1–Ce2 at 4.98 Å, +10.8. With the full k-points, this state lies 5.3 meV per Ce below parallel spins. The list leaves out further states, from +11.4 up.", "Band gap (rev-vdW-DF2): none, or under 0.05 eV. Its Fermi level lies about 0.5 eV above a gap of about 1.4 eV, with 4 electrons between them for every 28 atoms. The density of states at the Fermi level, averaged over about 0.1 eV, is 0.92 per eV per atom. Its spin polarisation is 5%, in favour of the spin of the negative moments."]}, "run_times": {"this_calculation": ["The learned potential PET-MAD, first guess at the structure, which DFT may not use (28 atoms): 16 s on 4 vCPUs (AMD EPYC).", "VASP, rev-vdW-DF2 single point, 21 runs: from 3.6 min (28 atoms, 36 k-points, light settings) to 3.9 h (28 atoms, 120 k-points, spin-polarised) on 32 vCPUs, summing to 17 h.", "The learned potential PET-OMat, finite-difference Hessian to precondition DFT's relaxation, 16 runs: from 11 s (28 atoms) to 23 s (56 atoms) on 4 vCPUs, summing to 4.2 min.", "VASP, rev-vdW-DF2 relaxation, 12 runs (28 atoms): from 61 min (48 k-points, 9 steps) to 6.7 h (48 k-points, spin-polarised, 15 steps) on 32 vCPUs, summing to 40 h.", "VASP, rev-vdW-DF2 relaxation, unconverged (28 atoms, 12 k-points, spin-polarised, 26 steps): 4.9 h on 32 vCPUs (AMD EPYC).", "VASP, rev-vdW-DF2 relaxation, unfinished, 3 runs (spin-polarised): from 5.0 h to 10 h (both of those: 56 atoms, 24 k-points) on 32 vCPUs (AMD EPYC), summing to 25 h.", "VASP, rev-vdW-DF2 single point, unfinished (56 atoms, 60 k-points, spin-polarised): 10 h on 32 vCPUs (AMD EPYC).", "VASP, rev-vdW-DF2 single point with band energies (28 atoms, 120 k-points, bands at 96 k-points, spin-polarised): 4.0 h on 32 vCPUs (AMD EPYC).", "Together these used 3236 vCPU-hours."]}}